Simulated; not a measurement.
{"formula": "Ca2Sb2O2Se3", "space_group": "C2/m", "property": "dielectric response", "method": {"name": "r²SCAN perturbation theory, at 0 K", "program": "dft", "known_error": "In our tests against measurements, in r²SCAN, electronic permittivities of main-group and closed-shell compounds were typically 4% too high (65 crystals), and static ones over 40 were from 6 to 130% too high, the largest worst (8, mostly measured at room temperature)."}, "notes": ["In our tests on crystals that have gaps under 1.5 eV and no Pb or Bi, the electronic permittivity was up to 40% off.", "The indices and the reflectance, at normal incidence, hold well below the gap and above the vibrations, and the polarisability is by Clausius and Mossotti's relation. A single permittivity is a mean over directions, and the single index and the reflectance follow from the mean electronic permittivity. The principal indices are listed lowest first, and the birefringence is their spread.", "Tensors have x along a and y in the plane of a and b, and a Born tensor is that of the atom at its site's listed position, with a row for each direction of the field. An element's sites are numbered in the structure's order.", "The listed frequencies are harmonic, at Γ and transverse, with each degenerate set given once. Stability away from Γ wasn't calculated.", "The values leave out spin–orbit coupling."], "caution": "Some of these results are doubtful; see the notes after them.", "values": {"static_permittivity": 169, "electronic_permittivity": 11.4, "ionic_permittivity": 158, "refractive_index": 3.37, "principal_refractive_indices": [2.219, 3.783, 3.861], "birefringence": 1.641, "reflectance_below_the_gap": 0.295, "electronic_polarisability_Å3_per_formula_unit": 36.8, "static_permittivity_tensor": [[36.2, 0, 26.6], [0, 434, 0], [26.6, 0, 37.8]], "electronic_permittivity_tensor": [[10.2, 0, 4.65], [0, 14.9, 0], [4.65, 0, 9.0]], "born_charges_e": [{"site": "Ca", "mean": 3.0, "tensor": [[2.64, 0, 0.76], [0, 2.89, 0], [0.01, 0, 3.47]]}, {"site": "Sb", "mean": 4.96, "tensor": [[4.05, 0, 1.3], [0, 7.54, 0], [1.43, 0, 3.28]]}, {"site": "O", "mean": -2.5, "tensor": [[-2.16, 0, 0.28], [0, -2.38, 0], [0.71, 0, -2.97]]}, {"site": "Se1", "mean": -3.72, "tensor": [[-3.61, 0, -1.56], [0, -4.88, 0], [-2.23, 0, -2.67]]}, {"site": "Se2", "mean": -3.59, "tensor": [[-2.74, 0, -1.56], [0, -5.61, 0], [-1.03, 0, -2.44]]}], "infrared_active_frequencies_cm-1": [36, 60, 109, 113, 123, 140, 143, 156, 220, 335, 341, 559], "permittivity_that_each_adds": [139, 9.24, 2.68, 0.16, 4.32, 0.03, 0.77, 0.02, 0.34, 0.52, 0.69, 0.36], "other_optical_frequencies_cm-1": [67, 86, 91, 96, 121, 158, 159, 198, 227, 328, 360, 607], "highest_polar_longitudinal_frequency_cm-1": 619}, "structure": {"cell": {"a": 12.988, "b": 3.924, "c": 9.194, "beta": 122.1}, "sites": [["Ca", "4i", 0.1129, 0, 0.4014], ["Sb", "4i", 0.305, 0, 0.8567], ["O", "4i", 0.3133, 0, 0.648], ["Se", "2a", 0, 0, 0], ["Se", "4i", 0.3758, 0, 0.3034]], "relaxed_in": "r²SCAN", "starting_structure": "a calculated one, made by putting other elements into a structure from the Materials Project or the Crystallography Open Database and relaxing it with the learned potential PET-OMat"}, "ground_state": {"method": "r²SCAN", "program": "dft", "energy_above_hull_meV_per_atom": 4, "magnetic_order": "none"}, "notes_on_the_results": {"notes": ["The least direct gap is only 0.86 eV in r²SCAN, whose gaps are usually too narrow, so the electronic permittivity and the figures that grow with it may be too large. In our tests r²SCAN's ε∞ was 7% above measurement in GaAs, but 29% in Cu₂O, whose band edge has d states.", "Of the 158 that the ions add to the mean permittivity, 139 comes from the vibration at 36 cm⁻¹ (kinetic energy 55% Se and 44% Sb). The polar vibrations' mean frequency, weighted by what each adds and taken over inverse squares, is 38 cm⁻¹.", "The lowest optical vibration's kinetic energy is 55% Se and 44% Sb, and the highest one's 91% O.", "The structure's symmetry forbids piezoelectricity.", "The remaining notes are on the crystal's structure and ground state.", "In r²SCAN, a gap as narrow as this crystal's is often half the real one, or less."]}, "run_times": {"this_property": ["r²SCAN DFPT Γ-point phonons, permittivity and Born charges with their ground state (9 atoms, 120 k-points, further k-points of its own for the field's response): 83 s on 16 vCPUs (AMD EPYC).", "r²SCAN DFPT Γ-point phonons with their ground state (9 atoms, 450 k-points): 82 s on 16 vCPUs (AMD EPYC).", "Together these used 44 vCPU-minutes."]}}